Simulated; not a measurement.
{"formula": "InSbSe", "space_group": "Pm", "property": "lattice thermal conductivity", "of": {"temperature_K": 300}, "method": {"name": "the phonons' Boltzmann equation with three-phonon, four-phonon and isotope scattering, and wave-like tunnelling between branches, on forces from r²SCAN+rVV10", "program": "The DFT code, phono3py 4.13 and FourPhonon 1.3, with our own scripts for the force constants", "known_error": "In our test of r²SCAN+rVV10 near 300 K on 14 crystals of layers or chains, and none of molecules, it was typically a factor of 1.4 from the measured value, and mostly too high."}, "notes": ["The crystal is taken as perfectly ordered, and any mixing of its elements on one kind of site, as in a solid solution, would usually lower the conductivity, and greatly if their masses differ widely.", "The conductivity is a mean over directions, for the perfect lattice as it is at 0 K, whether or not that survives to this temperature.", "The force constants were fitted to the forces in 244 randomly displaced supercells, with Born charges found by perturbation theory with r²SCAN.", "Across weak bonds the value is the least sure: in three layered crystals, other random supercells moved it by 11 to 24%, and the ratio of the best direction to the worst by up to 37%.", "The strongest bonds set the cubic forces' share, which says little of a loosely held atom.", "The carriers' medians are weighted by the heat that each mode carries, and that of the free path needn't be the product of the other two. These medians follow whichever modes still carry the heat, so more scattering can raise them.", "The carriers' speed along a direction is only its part that way, and the figures that name no direction are of the mean.", "Branches are counted from the lowest at each wavevector.", "The phonons' mesh has 1,881 wavevectors, and a listed mode's share of the heat is that of all its equivalent wavevectors together. The modes nearest Γ also stand for the longer waves that the mesh misses, so their shares, and those of the lowest frequencies, depend on the mesh.", "Tunnelling between branches is in the conductivity, and is left out of the shares of the heat and of the medians.", "The grains' walls are taken to scatter every phonon. The values by axis within one grain have the bulk crystal's tunnelling.", "An element's sites are numbered in the order in which the structure lists them.", "Wavevectors q are in the reciprocal axes of the conventional cell.", "The values leave out spin–orbit coupling.", "The remaining notes are on the crystal's structure and ground state.", "Without spin–orbit coupling, a narrow gap in r²SCAN+rVV10 of a compound of Sb, Te, Hg or Tl can be too wide as well as too narrow."], "caution": "Some of these results are doubtful; see the notes after them.", "values": {"conductivity_W_per_m_K": 3.3, "conductivity_by_axis_W_per_m_K": {"a": 2.0, "b": 7.0, "c": 0.98}, "principal_conductivities_W_per_m_K": [0.87, 2.0, 7.0], "isotopically_pure_conductivity_W_per_m_K": 3.3, "conductivity_in_100_nm_grains_W_per_m_K": 2.1, "conductivity_by_axis_within_one_100_nm_grain_W_per_m_K": {"a": 1.2, "b": 4.6, "c": 0.62}, "frequency_below_which_heat_is_carried_in_100_nm_grains_cm-1": {"50%": 38, "90%": 75}, "percent_of_heat_by_the_lowest_three_branches_in_100_nm_grains": 59, "lattice_thermal_diffusivity_mm2_per_s": 2.7, "isochoric_heat_capacity_MJ_per_m3_K": 1.2, "heat_carriers": {"median_free_path_nm": 36, "median_speed_km_per_s": 1.3, "median_lifetime_ps": 28, "percent_of_heat_capacity_that_carries_half_the_heat": 2.9}, "heat_carriers_along_the_best_direction": {"median_speed_km_per_s": 1.2, "median_lifetime_ps": 26, "percent_of_heat_capacity_that_carries_half_the_heat": 2.6}, "heat_carriers_along_the_worst_direction": {"median_speed_km_per_s": 0.76, "median_lifetime_ps": 37, "percent_of_heat_capacity_that_carries_half_the_heat": 0.55}, "frequency_below_which_heat_is_carried_cm-1": {"50%": 31, "90%": 70}, "percent_of_heat_by_frequency_cm-1": {"0 to 10": 6, "10 to 20": 23, "20 to 30": 20, "30 to 40": 15, "40 to 50": 11, "50 to 60": 8, "60 to 70": 6, "70 to 80": 7, "over 80": 3}, "percent_of_heat_by_branch": {"1": 19, "2": 22, "3": 27, "4": 9, "5": 10, "6": 7, "7 to 18": 6}, "modes_that_carry_the_most_heat": [{"branch": 3, "at": "q = (0, 1/19, 0)", "equivalent_wavevectors": 2, "frequency_cm-1": 15, "speed_km_per_s": 3.4, "lifetime_ps": 250, "percent_of_heat": 3.8}, {"branch": 3, "at": "q = (1/11, 1/19, 0)", "equivalent_wavevectors": 4, "frequency_cm-1": 19, "speed_km_per_s": 2.9, "lifetime_ps": 150, "percent_of_heat": 2.8}, {"branch": 3, "at": "q = (0, 1/19, 1/9)", "equivalent_wavevectors": 4, "frequency_cm-1": 18, "speed_km_per_s": 3.0, "lifetime_ps": 74, "percent_of_heat": 1.6}, {"branch": 2, "at": "q = (1/11, 0, 0)", "equivalent_wavevectors": 2, "frequency_cm-1": 7, "speed_km_per_s": 1.6, "lifetime_ps": 470, "percent_of_heat": 1.6}, {"branch": 3, "at": "q = (1/11, 1/19, −1/9)", "equivalent_wavevectors": 4, "frequency_cm-1": 21, "speed_km_per_s": 2.9, "lifetime_ps": 64, "percent_of_heat": 1.3}, {"branch": 3, "at": "q = (1/11, 0, 0)", "equivalent_wavevectors": 2, "frequency_cm-1": 13, "speed_km_per_s": 2.6, "lifetime_ps": 130, "percent_of_heat": 1.2}, {"branch": 2, "at": "q = (0, 1/19, 0)", "equivalent_wavevectors": 2, "frequency_cm-1": 8, "speed_km_per_s": 1.8, "lifetime_ps": 260, "percent_of_heat": 1.1}, {"branch": 1, "at": "q = (0, 1/19, 1/9)", "equivalent_wavevectors": 4, "frequency_cm-1": 8, "speed_km_per_s": 1.6, "lifetime_ps": 130, "percent_of_heat": 0.8}], "heat_capacity_weighted_anharmonic_linewidth_percent_of_frequency": 0.94, "cubic_forces_at_classical_thermal_displacements_percent_of_harmonic": 19, "four_phonon_percent_of_heat_carrying_phonons_scattering": 13, "tunnelling_percent_of_conductivity": 1}, "structure": {"cell": {"a": 6.799, "b": 4.072, "c": 7.56, "beta": 106.9}, "sites": [["In", "1a", 0, 0, 0], ["In", "1b", 0.4662, 0.5, 0.0224], ["Sb", "1a", 0.2002, 0, 0.3854], ["Sb", "1b", 0.4986, 0.5, 0.401], ["Se", "1a", 0.5966, 0, 0.864], ["Se", "1b", 0.0806, 0.5, 0.8069]], "relaxed_in": "r²SCAN+rVV10", "starting_structure": "a calculated one from the Alexandria database"}, "ground_state": {"method": "r²SCAN+rVV10", "program": "dft", "energy_above_hull_meV_per_atom": 29, "magnetic_order": "none"}, "notes_on_the_results": {"notes": ["The direction of the lowest principal value lies 1° from the normal to a and b.", "The conductivity would be 20% higher without four-phonon scattering, and 11% lower in the relaxation-time approximation.", "Our own correction for the longest sound waves, which phono3py's mesh samples poorly, gives 8% of the conductivity.", "By the fitted force constants, the lowest optical mode at Γ is 34 cm⁻¹, with 49% of its kinetic energy on Sb (25% on Sb2 and 23% on Sb1), 34% on In (18% on In1 and 17% on In2) and 17% on Se (15% on Se2); and the lowest mode of the waves that double the cell, at q = (1/2, 0, 0), is 11 cm⁻¹, with 65% of its kinetic energy on Sb (40% on Sb2 and 26% on Sb1), 20% on In (19% on In2) and 15% on Se (12% on Se1). Under 40 cm⁻¹ the fit can be off by tens of cm⁻¹, and can hide a weak instability.", "In its harmonic spectrum, by frozen waves, a mode at Γ or on the zone's boundary is too soft, beside the calculation's noise, to be sure of its frequency or that it's real."]}, "run_times": {"this_property": ["Drawing of randomly displaced supercells: 1 s on 4 vCPUs (AMD EPYC).", "r²SCAN+rVV10 single point, 108 runs: from 7 s (18 atoms, 3×3×3 k-mesh) to 21 s (30 atoms, 18 k-points) on 16 vCPUs (AMD EPYC), summing to 19 min.", "r²SCAN+rVV10 single point, 140 runs: from 9 s (18 atoms, 2×2×2 k-mesh) to 23 s (24 atoms, 2×2×2 k-mesh) on 4 vCPUs (AMD EPYC), summing to 39 min.", "r²SCAN DFPT permittivity and Born charges with their ground state (6 atoms, 120 k-points, further k-points of its own for the field's response): 9.0 min on 4 vCPUs (Intel Xeon Platinum 8259CL).", "phono3py and FourPhonon, phonon Boltzmann transport with three-phonon scattering and randomly sampled four-phonon processes, after a fit of force constants to given forces (6 atoms, 1,881 three-phonon q-points): 6.0 min on 16 vCPUs (Intel Xeon).", "Together these used 9.9 vCPU-hours."]}}